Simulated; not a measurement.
{"material": "amorphous SiO₂/largely crystalline HfO₂ with an oxide layer of 75% Dy and 25% Ti", "family": "dipole layers between amorphous silica and largely crystalline hafnia", "design": {"dopant": "Dy", "codopant": "Ti", "share": 25}, "added_cations_1e14_per_cm2": {"Dy": 5.44, "Ti": 1.81}, "method": "Learned potentials made this structure. NEP89 quenched the two films, and PET-MAD relaxed them, and then, with every mass set to 25 u, melted the middle of the stack at 5000 K, held it at 3200 K for 4.5 ps, cooled it to 1400 K in 9 ps and then to 100 K, and relaxed it. r²SCAN in our DFT code at 500 eV (PAW, Γ point, dipole correction) then relaxed it for up to 12 steps, towards 0.12 eV/Å. Atoms tagged 0 stayed where the potentials put them, and those tagged 2 moved as one body. The undoped stacks' and crystalline oxides' values were calculated beforehand in our DFT code, with the same PAW files. A threshold shift is the vacuum step of a blank, which is the same stack with a layer of HfO₂, less this stack's. The learned potential is poor for open 4f shells, so it melted Y in place of Dy, and only the DFT relaxation tells the two apart. There Dy is trivalent, with its 4f electrons held in the core, so their levels are left out of the gap.", "check_against_measurements": "This method missed its check: for six elements, differences between mean shifts were 0.32 V off, where 0.25 was allowed and predicting no change gives 0.44. That supports a large change's direction, and not its size. The other quantities are unchecked. Measured with Dy alone, in other stacks: about −0.25 V from a 1 nm cap, of which an unknown share reached the interface (Van Elshocht et al., Journal of Vacuum Science and Technology B 27, 209, 2009). Measured with Ti alone, in other stacks: about +0.25 V for 1 nm of its oxide (Maeng et al., Applied Physics Letters 96, 082905, 2010).", "limits": "There is no silicon channel, gate metal or fixed charge, and the layer was put at the interface by hand. The potentials have no explicit long-range electrostatics. PET-MAD's energies favour large dipoles more than r²SCAN's do, so it probably exaggerates differences between layers. The slab's free faces can set its gap. The melt's height is fixed by an assumed volume for each oxide, which the added thickness mostly repeats.", "note": "This is one small glass. Its step scatters from glass to glass by 0.6 to 1.2 V, depending on the layer, so only the mean of many is a prediction. A state's shares are as our DFT code divides it among the atoms, and another division would give other shares.", "caution": "Some of these results are doubtful; see the notes after them.", "zero_of_the_shifts": "The blank only adds HfO₂ to HfO₂, which should shift nothing, yet its vacuum step lies 0.26 ± 0.05 V from that of the stack with no layer, for an unknown cause. So the zero of these shifts is unsure by about that much, and those from the blank were mostly more negative than the measured ones. This layer's mean shift is negative from the blank and positive from the stack with no layer, so the calculation doesn't show which way it moves a threshold.", "threshold_shift_of_all_cells_V": {"mean": -0.188, "standard_error": 0.069, "cells": 127, "mean_from_the_stack_with_no_layer": 0.077}, "r2SCAN": {"vacuum_step_hafnia_less_silica_eV": -0.124, "slab_gap_eV": 2.566, "highest_filled_state_shares": {"O": 0.95, "Si": 0.0, "Hf": 0.05, "Dy": 0.0, "Ti": 0.0}, "lowest_empty_state_shares": {"O": 0.21, "Si": 0.02, "Hf": 0.0, "Dy": 0.0, "Ti": 0.76}, "threshold_shift_V": -1.536, "largest_force_left_eV_per_angstrom": 0.102, "dopants": {"Dy": {"effective_coordination_number": 5.17, "oxygen_bond_angstrom": 2.264, "share_of_its_oxygens_on_Si": 0.57, "share_of_its_oxygens_on_Hf": 0.68}, "Ti": {"effective_coordination_number": 4.21, "oxygen_bond_angstrom": 1.871, "share_of_its_oxygens_on_Si": 0.44, "share_of_its_oxygens_on_Hf": 0.67}}, "Si_O_Si_bridges": 37, "oxygens_on_one_Si": 22, "O_O_bonds": 0}, "structure_from_the_learned_potentials": {"cell_angstrom": [10.5, 10.5, 29.0], "elements": "O O O O O O Si O O O O Si O Si O O O O O O Si Si O O O Si O O Si Si O O Si O O O Si Si O O O Si O Si O Si O O O O O Si Si Si O O Si Si O Si O Si O Si O O O Si O O O Si O Hf Hf O O Hf O Hf Hf O O Hf O O Hf O O O O O Hf Hf Hf O O O O O O Hf O Hf O O O Hf O Hf O Hf Hf Hf O O Hf O O O O O O Hf O O O O O O O O Hf O O O Hf Hf O O Hf Hf O O O Dy O Dy O Dy O O Dy Ti Dy O O Ti O Dy O O O O O", "tags": "011100101001001010101011100101000010110010110100011001110010010011011101122211221122222221111111222122221222111221111121211112221121122121222111111111111111111111111", "positions_angstrom": [[5.513, 0.102, 5.485], [9.318, 1.11, 9.868], [1.589, 10.006, 10.902], [7.289, 1.978, 11.29], [1.048, 9.253, 6.248], [4.401, 6.578, 8.373], [4.375, 3.437, 9.634], [0.268, 1.223, 5.444], [5.963, 6.384, 12.951], [9.171, 1.807, 7.43], [7.974, 6.078, 5.316], [5.225, 5.153, 13.721], [6.774, 4.021, 6.294], [9.333, 6.546, 8.057], [9.032, 3.668, 11.547], [2.059, 8.61, 8.562], [9.719, 9.562, 13.226], [5.366, 3.629, 8.376], [6.106, 7.228, 10.458], [2.837, 3.448, 8.935], [5.05, 7.713, 9.343], [8.251, 4.642, 6.094], [1.231, 7.562, 10.853], [7.436, 8.668, 13.716], [4.825, 4.584, 10.651], [6.03, 10.327, 8.499], [4.247, 4.987, 6.331], [6.333, 10.472, 10.053], [10.263, 1.562, 8.582], [2.195, 8.667, 10.173], [8.074, 7.434, 7.503], [4.642, 2.486, 6.077], [9.298, 1.867, 5.81], [9.106, 3.44, 5.372], [9.324, 6.757, 19.182], [2.879, 0.58, 5.984], [5.897, 1.146, 11.094], [4.601, 6.141, 16.486], [4.71, 0.629, 7.958], [7.489, 8.835, 5.389], [5.383, 5.3, 15.326], [4.408, 0.924, 6.368], [9.397, 6.625, 9.683], [3.064, 9.861, 14.51], [7.22, 0.104, 7.445], [2.766, 3.732, 12.969], [5.75, 8.758, 8.262], [9.016, 5.047, 7.484], [2.831, 7.26, 6.428], [2.105, 3.387, 11.477], [10.011, 1.58, 12.301], [1.318, 0.357, 6.364], [1.547, 7.996, 7.155], [1.593, 3.729, 9.964], [1.367, 4.103, 13.814], [0.997, 5.206, 10.08], [7.268, 7.373, 6.069], [4.265, 6.544, 6.751], [5.534, 0.394, 12.451], [5.257, 3.793, 6.763], [1.049, 0.831, 7.901], [8.364, 9.885, 14.22], [5.643, 7.14, 6.109], [7.098, 10.354, 5.834], [4.74, 2.025, 10.399], [3.849, 8.429, 10.339], [0.276, 7.023, 7.437], [8.909, 2.086, 11.136], [10.264, 4.521, 17.586], [0.396, 2.858, 9.334], [8.124, 0.929, 5.172], [0.12, 6.373, 10.793], [1.967, 1.15, 18.524], [0.366, 1.841, 23.398], [0.366, 7.096, 23.396], [5.618, 2.994, 23.819], [2.269, 9.323, 15.795], [8.82, 1.359, 16.271], [9.12, 8.246, 23.82], [9.117, 9.681, 22.292], [1.67, 7.831, 16.913], [9.129, 9.861, 20.143], [2.111, 8.244, 23.822], [7.366, 7.098, 23.401], [7.365, 0.592, 21.811], [3.865, 0.592, 21.809], [2.116, 4.43, 22.299], [5.616, 8.246, 23.828], [9.116, 5.804, 23.769], [2.132, 9.807, 20.235], [5.581, 10.07, 20.148], [3.082, 6.441, 16.032], [5.388, 8.634, 18.447], [3.456, 1.51, 16.919], [7.46, 0.424, 19.636], [1.686, 6.232, 18.242], [7.369, 3.318, 22.004], [3.866, 5.843, 21.814], [0.369, 5.835, 21.816], [4.008, 7.499, 19.324], [0.368, 3.309, 22.007], [3.865, 7.094, 23.4], [5.613, 0.554, 23.766], [2.115, 9.679, 22.291], [4.031, 0.489, 15.159], [0.366, 8.559, 21.998], [2.119, 5.802, 23.77], [5.618, 4.435, 22.295], [9.085, 4.863, 14.578], [3.649, 0.575, 19.712], [7.045, 2.235, 19.219], [5.616, 9.682, 22.296], [9.12, 4.432, 22.298], [5.927, 3.357, 18.091], [5.611, 4.749, 20.111], [4.28, 2.283, 18.807], [0.454, 0.03, 19.27], [7.076, 9.87, 17.961], [2.114, 2.991, 23.827], [3.816, 8.796, 13.595], [3.866, 3.317, 22.01], [7.689, 0.857, 14.395], [8.33, 6.8, 16.23], [3.794, 5.616, 19.646], [2.094, 4.618, 20.193], [9.115, 0.551, 23.764], [3.867, 8.566, 22.011], [0.365, 0.585, 21.812], [6.929, 7.488, 19.259], [9.462, 0.958, 18.107], [7.365, 5.844, 21.816], [10.013, 2.332, 15.072], [0.257, 5.365, 19.486], [9.116, 2.994, 23.824], [5.614, 5.804, 23.769], [4.489, 5.066, 17.739], [7.366, 1.848, 23.394], [8.569, 4.85, 16.634], [7.365, 8.566, 22.01], [2.115, 0.549, 23.763], [3.865, 1.844, 23.395], [10.011, 3.52, 13.483], [0.399, 8.955, 18.051], [7.249, 5.004, 18.141], [4.084, 10.139, 17.985], [5.548, 8.538, 12.443], [9.034, 4.532, 20.222], [5.53, 1.899, 14.242], [1.851, 0.114, 13.607], [1.537, 4.785, 16.182], [8.983, 9.712, 15.733], [5.198, 2.424, 16.421], [9.313, 7.1, 14.253], [7.624, 5.885, 19.776], [8.686, 8.348, 17.757], [6.126, 3.891, 13.219], [0.482, 6.953, 15.661], [0.606, 10.496, 12.413], [9.949, 6.198, 12.243], [6.734, 5.139, 11.299], [5.351, 7.519, 16.797], [7.68, 2.984, 16.567], [3.656, 5.089, 13.245], [2.348, 2.928, 16.322], [3.628, 2.515, 13.443]]}, "structure_after_r2SCAN": {"cell_angstrom": [10.5, 10.5, 29.0], "elements": "O O O O O O Si O O O O Si O Si O O O O O O Si Si O O O Si O O Si Si O O Si O O O Si Si O O O Si O Si O Si O O O O O Si Si Si O O Si Si O Si O Si O Si O O O Si O O O Si O Hf Hf O O Hf O Hf Hf O O Hf O O Hf O O O O O Hf Hf Hf O O O O O O Hf O Hf O O O Hf O Hf O Hf Hf Hf O O Hf O O O O O O Hf O O O O O O O O Hf O O O Hf Hf O O Hf Hf O O O Dy O Dy O Dy O O Dy Ti Dy O O Ti O Dy O O O O O", "tags": "011100101001001010101011100101000010110010110100011001110010010011011101122211221122222221111111222122221222111221111121211112221121122121222111111111111111111111111", "positions_angstrom": [[5.513, 0.102, 5.485], [9.322, 1.087, 9.851], [1.579, 10.086, 10.774], [7.253, 1.882, 11.3], [1.048, 9.253, 6.248], [4.401, 6.578, 8.373], [4.365, 3.461, 9.625], [0.268, 1.223, 5.444], [5.918, 6.394, 12.89], [9.171, 1.807, 7.43], [7.974, 6.078, 5.316], [5.083, 5.133, 13.498], [6.774, 4.021, 6.294], [9.333, 6.546, 8.057], [8.818, 3.765, 11.218], [2.059, 8.61, 8.562], [9.615, 9.738, 12.88], [5.366, 3.629, 8.376], [6.099, 7.248, 10.427], [2.837, 3.448, 8.935], [5.034, 7.723, 9.33], [8.251, 4.642, 6.094], [1.196, 7.607, 10.867], [7.377, 8.719, 13.425], [4.805, 4.656, 10.571], [6.03, 10.327, 8.499], [4.247, 4.987, 6.331], [6.262, 10.457, 10.063], [10.263, 1.562, 8.582], [2.177, 8.697, 10.169], [8.074, 7.434, 7.503], [4.642, 2.486, 6.077], [9.298, 1.867, 5.81], [9.106, 3.44, 5.372], [8.925, 6.668, 18.98], [2.879, 0.58, 5.984], [5.824, 1.135, 11.108], [4.217, 5.988, 16.185], [4.71, 0.629, 7.958], [7.489, 8.835, 5.389], [5.097, 5.117, 15.116], [4.408, 0.924, 6.368], [9.406, 6.636, 9.677], [2.889, 9.816, 14.31], [7.22, 0.104, 7.445], [2.639, 3.838, 12.901], [5.75, 8.758, 8.262], [9.016, 5.047, 7.484], [2.831, 7.26, 6.428], [1.952, 3.379, 11.442], [9.969, 1.832, 12.197], [1.318, 0.357, 6.364], [1.547, 7.996, 7.155], [1.57, 3.746, 9.905], [1.259, 4.278, 13.706], [1.058, 5.264, 9.95], [7.268, 7.373, 6.069], [4.265, 6.544, 6.751], [5.387, 0.4, 12.442], [5.257, 3.793, 6.763], [1.049, 0.831, 7.901], [8.295, 9.946, 13.918], [5.643, 7.14, 6.109], [7.098, 10.354, 5.834], [4.711, 2.061, 10.402], [3.833, 8.438, 10.319], [0.276, 7.023, 7.437], [8.817, 2.136, 11.037], [9.784, 4.473, 17.275], [0.361, 2.899, 9.27], [8.124, 0.929, 5.172], [0.162, 6.36, 10.74], [1.6, 1.001, 18.254], [-0.087, 1.618, 23.043], [-0.086, 6.873, 23.041], [5.166, 2.771, 23.465], [2.033, 9.222, 15.533], [8.746, 1.459, 15.894], [8.667, 8.022, 23.466], [8.664, 9.458, 21.938], [1.407, 7.752, 16.697], [8.68, 9.69, 19.743], [1.659, 8.02, 23.468], [6.913, 6.874, 23.046], [6.913, 0.369, 21.457], [3.413, 0.368, 21.455], [1.664, 4.207, 21.945], [5.164, 8.022, 23.474], [8.664, 5.58, 23.415], [1.699, 9.593, 19.896], [5.162, 9.862, 19.802], [2.708, 6.293, 15.716], [5.017, 8.491, 18.054], [3.123, 1.412, 16.68], [7.008, 0.261, 19.299], [1.336, 6.078, 17.992], [6.917, 3.095, 21.65], [3.414, 5.62, 21.46], [-0.083, 5.611, 21.462], [3.569, 7.388, 18.898], [-0.085, 3.086, 21.652], [3.413, 6.871, 23.046], [5.161, 0.331, 23.412], [1.663, 9.456, 21.936], [3.873, 0.424, 14.959], [-0.086, 8.335, 21.643], [1.666, 5.578, 23.416], [5.165, 4.211, 21.94], [8.655, 4.962, 14.203], [3.226, 0.343, 19.397], [6.752, 2.097, 18.873], [5.163, 9.459, 21.942], [8.667, 4.209, 21.944], [5.472, 3.271, 18.014], [5.083, 4.523, 19.765], [3.887, 2.094, 18.626], [0.051, -0.056, 18.99], [6.701, 9.717, 17.616], [1.662, 2.768, 23.473], [3.585, 8.759, 13.346], [3.414, 3.094, 21.655], [7.641, 0.916, 14.1], [7.971, 6.757, 15.996], [3.273, 5.517, 19.298], [1.632, 4.408, 19.848], [8.663, 0.328, 23.41], [3.415, 8.342, 21.657], [-0.087, 0.361, 21.458], [6.518, 7.346, 18.918], [9.194, 0.912, 17.75], [6.913, 5.621, 21.462], [9.851, 2.716, 14.84], [-0.18, 5.212, 19.197], [8.664, 2.77, 23.47], [5.162, 5.58, 23.414], [4.04, 4.948, 17.449], [6.914, 1.625, 23.039], [8.117, 4.758, 16.267], [6.913, 8.342, 21.655], [1.662, 0.326, 23.408], [3.413, 1.621, 23.041], [9.894, 3.843, 13.153], [0.07, 8.854, 17.771], [6.859, 4.874, 17.829], [3.699, 9.986, 17.637], [5.417, 8.536, 12.344], [8.616, 4.356, 19.867], [5.431, 1.966, 14.232], [1.706, 0.188, 13.459], [1.158, 4.646, 16.018], [8.884, 9.703, 15.421], [4.817, 2.424, 16.292], [9.016, 7.129, 14.129], [7.261, 5.786, 19.448], [8.397, 8.3, 17.511], [6.004, 3.885, 13.001], [0.147, 6.921, 15.505], [0.529, 10.686, 12.204], [10.022, 5.993, 12.176], [6.732, 5.164, 11.223], [4.976, 7.378, 16.421], [7.36, 2.853, 16.074], [3.549, 5.198, 12.928], [1.923, 2.759, 16.137], [3.521, 2.682, 13.478]]}, "notes_on_the_results": {"known_limit": "Where our DFT code holds a lanthanide's 4f shell in the core, it uses pslibrary's PAW files with an added f projector. That projector was set by agreement with VASP, so a repeat in VASP isn't wholly independent. "}, "run_times": ["melt and quench of 2 cells with the learned potential PET-MAD, 64 runs (165 atoms): 1,990 to 5,839 s each on 4 vCPUs (AMD EPYC, Intel Xeon).", "r²SCAN relaxation in our DFT code, 128 runs (165 atoms): 114 to 1,464 s each on 16 vCPUs (AMD EPYC, Intel Xeon).", "HSE06 single point in our DFT code, 4 runs (165 atoms): 517 to 882 s each on 16 vCPUs (AMD EPYC)."]}